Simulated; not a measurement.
{"formula": "SrCaYRuO6", "space_group": "Pc", "property": "magnetic ordering temperature, exchange couplings and magnons", "method": {"name": "r²SCAN linear response, with a classical Monte Carlo", "program": "The DFT code and UppASD 6.0.2", "known_error": "On insulators it came within a fifth of the measured ordering temperature for 10 of 16 in our first test, but within a quarter for only 3 of 11 in a second, where it gave 0.5 to 5 times the measured one."}, "notes": ["These values belong to the calculated collinear order, which may well not be the real one, and another order would have others.", "The spins are turned slightly, with all the electrons free to relax, and the energy is mapped on E = −Σ J e·e over pairs of unit vectors, so a positive J favours parallel spins.", "The response is on a k-mesh of 45 points, with 412 empty bands and a smearing of 0.05 eV.", "The model leaves out anisotropy, which can hold a collinear order against a small gain.", "The Curie–Weiss temperature is much rougher than an ordering temperature, and can have the wrong sign where couplings compete.", "A coupling's neighbours are the number of such pairs that an atom of its first site has, on average.", "With the same couplings, quantum spins S would have mean-field and Curie–Weiss temperatures (S + 1)/S times as large as these classical ones.", "An element's sites are numbered as they come in the structure.", "The remaining notes are on the crystal's structure and ground state.", "r²SCAN can choose the wrong magnetic order, or give one to a crystal that really has none."], "caution": "Some of these results are doubtful; see the notes after them.", "values": {"neel_temperature_K": null, "mean_field_temperature_K": null, "curie_weiss_temperature_K": -160, "model_keeps_the_order": false, "magnon_bandwidth_meV": null, "mean_spins_with_what_they_induce_μB": {"Ru": 2.92}, "chief_couplings": [{"pair": "Ru–Ru", "distance_Å": 5.66, "neighbours": 2, "spins": "opposed", "J_meV": -2.37}, {"pair": "Ru–Ru", "distance_Å": 5.7, "neighbours": 4, "spins": "half opposed", "J_meV": -4.14}, {"pair": "Ru–Ru", "distance_Å": 5.73, "neighbours": 2, "spins": "opposed", "J_meV": -3.47}, {"pair": "Ru–Ru", "distance_Å": 5.73, "neighbours": 2, "spins": "parallel", "J_meV": -2.57}, {"pair": "Ru–Ru", "distance_Å": 5.8, "neighbours": 2, "spins": "opposed", "J_meV": -3.84}, {"pair": "Ru–Ru", "distance_Å": 8.1, "neighbours": 4, "spins": "parallel", "J_meV": -0.13}]}, "structure": {"cell": {"a": 5.656, "b": 5.798, "c": 9.804, "beta": 124.66}, "sites": [["Sr", "2a", 0, 0.21, 0], ["Ca", "2a", 0.4732, 0.3051, 0.5002], ["Y", "2a", 0.7402, 0.2457, 0.2508], ["Ru", "2a", 0.2392, 0.251, 0.7491], ["O", "2a", 0.014, 0.4519, 0.7938], ["O", "2a", 0.1139, 0.031, 0.3035], ["O", "2a", 0.3864, 0.4794, 0.1994], ["O", "2a", 0.4707, 0.0652, 0.6989], ["O", "2a", 0.5531, 0.2866, 0.9822], ["O", "2a", 0.9033, 0.2246, 0.5179]], "relaxed_in": "r²SCAN", "starting_structure": "a calculated one from the Materials Project"}, "ground_state": {"method": "r²SCAN", "program": "dft", "energy_above_hull_meV_per_atom": 17, "magnetic_order": "antiferromagnetic"}, "notes_on_the_results": {"notes": ["In this calculation it is an insulator. The moments on O1 (0.11 μB), O4 (0.11 μB), O5 (0.11 μB) and O6 (0.10 μB) count as induced, and not as spins.", "All of one atom's couplings add up to: Ru +13.8 meV. In such a sum each counts as positive where it favours this order. The model fades them out between 7 and 14 Å, and each sum is of the faded ones, though the chief couplings are given whole. In the model, parallel spins lie 28 meV per spin above this order, with the structure held.", "Cooled in UppASD, the model ends in a spiral or canted state, 1.2 meV per spin below this order. That gain is 15.1% of the cooled state's energy. In that state the Ru–Ru pairs at 5.70 Å that are parallel in this order have a mean cosine of −0.88, and the Ru–Ru pairs at 5.80 Å that are opposed in this order have a mean cosine of +0.50.", "In a classical Monte Carlo (UppASD) the cooled state orders at 30 K, against 63 K in mean field. Since that state isn't the collinear order that was calculated, neither of its temperatures is given as a value. Couplings from small turns may not hold so far from the calculated order, so they suggest only that turning some spins would lower it.", "In our tests this response put near neighbours' couplings up to about 4 meV too far in favour of the order that it started from. With couplings as weak as these, that can decide whether the order is stable, and raise its temperature and its magnons' energies and speeds.", "The remaining notes are on the crystal's structure and ground state.", "In rougher runs, whose k-points may differ, another magnetic order has nearly the lowest one's energy, and a gap in r²SCAN that is about 0.3 eV narrower.", "Without a U, the gap in r²SCAN of a compound with moments on an open d shell can be several times too narrow.", "The ground state leaves out spin–orbit coupling, which is strong on Ru, and can change or remove the moments, and with them the order and any gap."]}, "run_times": {"this_property": ["r²SCAN single point (40 atoms, 32 k-points, spin-polarised, light settings): 20 s on 16 vCPUs (AMD EPYC).", "r²SCAN single point with exchange couplings (40 atoms, 45 k-points, spin-polarised): 11 min on 16 vCPUs (AMD EPYC).", "UppASD, classical Heisenberg Monte Carlo temperature scan with the model's ground state (4 spins and 164 couplings per cell, supercells of some thousands of spins): 31 s on 16 vCPUs (Intel Xeon).", "Together these used 3.2 vCPU-hours."]}}